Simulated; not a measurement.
{"formula": "ZnTi2(PO4)3", "space_group": "R-3c", "property": "effective masses", "method": {"name": "r²SCAN+U without spin–orbit coupling or phonons, as the bare bands' conductivity masses, averaged over each edge's carriers at 300 K", "program": "The DFT code and BoltzTraP2 26.3.1"}, "notes": ["A carrier's mass is the harmonic mean over directions.", "The distance to the next band is the least at one k-point, among the states within 0.1 eV of the edge.", "A density-of-states mass is that of one band with both spins which would hold as many carriers.", "The moments are held in their order, which a real crystal may have lost at 300 K. Another order, even of nearly the same energy, can halve or double a heavy mass.", "Values are capped at 50 mₑ. A heavier mass is only rough, and the interpolation's noise can make it far too light.", "These masses can depend strongly on the U, and with the same U two codes differed by a quarter in one of our tests. Real carriers in such a crystal may hop as small polarons, which are left out.", "Coordinates of k are in the reciprocal axes of the conventional cell.", "The remaining notes are on the crystal's structure and ground state.", "r²SCAN+U can choose the wrong magnetic order, or give one to a crystal that really has none.", "A U can give moments to a compound with one d electron that really has none, as it does the metal SrVO₃, and VO₂, whose ions really pair."], "caution": "Some of these results are doubtful; see the notes after them.", "structure": {"cell": {"a": 8.599, "c": 20.546}, "sites": [["Zn", "6b", 0, 0, 0], ["Ti", "12c", 0, 0, 0.144], ["P", "18e", 0.2959, 0, 0.25], ["O", "36f", 0.0079, 0.1982, 0.3107], ["O", "36f", 0.0167, 0.1826, 0.9246]], "relaxed_in": "r²SCAN+U (U = 1.4 eV on Ti)", "starting_structure": "a calculated one from the Materials Project"}, "values": {"electron_mass_mₑ": 19, "electron_masses_by_direction_mₑ": {"in the ab plane": "over 50", "along c": 8.1}, "electron_density_of_states_mass_mₑ": 12, "effective_density_of_conduction_states_at_300_K_per_cm3": 1e+21, "conduction_bottom_at": "near k = (0, 0, 0.95)", "distance_to_the_next_conduction_band_of_its_spin_eV": 0.0, "distance_to_the_conduction_bottom_of_the_other_spin_eV": 1.21, "hole_mass_mₑ": 6.3, "hole_masses_by_direction_mₑ": {"in the ab plane": 9.9, "along c": 3.6}, "hole_density_of_states_mass_mₑ": 5.3, "effective_density_of_valence_states_at_300_K_per_cm3": 3.1e+20, "valence_top_at": "near k = (0, 0, 0.95)", "distance_to_the_next_valence_band_of_its_spin_eV": 0.0, "distance_to_the_valence_top_of_the_other_spin_eV": 2.77}, "ground_state": {"method": "r²SCAN+U", "program": "dft", "energy_above_hull_meV_per_atom": 17, "magnetic_order": "ferromagnetic", "kind_of_order_is_decided_in_this_method": false}, "notes_on_the_results": {"notes": ["Electrons, whose edge lies at a point near k = (0, 0, 0.95): 53 mₑ in the ab plane and 8.06 along c, with a harmonic mean of 18.5. Their density-of-states mass, that of one band with both spins which would hold as many carriers as all their valleys do, is 12.0 mₑ. At the edge's own wavevector, the next band of its spin lies 0.05 eV higher. Among the states within 0.1 eV of the edge, that vertical distance falls to zero. The other spin's edge lies about 1.21 eV higher.", "The gap of these bands, 0.26 eV, is well under HSE06's, 0.47, but HSE06 can overstate the gaps of such compounds, so either may be the nearer.", "The real crystal may be a metal, without these band edges.", "The remaining notes are on the crystal's structure and ground state.", "The magnetic order is undecided, since the lowest states are too close to rank with confidence.", "The gap depends on the order: in r²SCAN+U and on the same k-points, another state, with opposed spins and no net moment, has a gap that is 0.05 eV wider."], "on_the_method": {"known_error": "We have no test on magnets or on bands as narrow as its electrons' and holes', whose masses depend strongly on the functional and the U, and whose real carriers often hop as small polarons."}}, "run_times": {"this_property": ["r²SCAN+U single point with band energies, 7 runs (36 atoms, 98 k-points, spin-polarised): from 19 s (bands at 2 k-points) to 2.8 min (bands at 320 k-points) on 16 vCPUs (AMD EPYC), summing to 9.0 min.", "BoltzTraP2, band interpolation and Boltzmann transport (36 atoms, 4 bands, 286 irreducible k-points): 7 s on 4 vCPUs (AMD EPYC).", "Together these used 2.4 vCPU-hours."]}}